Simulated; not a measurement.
{"film": "CoAl", "face": "CoAl(110)", "precursor": "Co(acac)3", "co_reactants": ["Al(CH3)2Cl", "H2"], "abbreviations": {"Hacac": "acetylacetone (enol), C5H8O2", "acac": "acetylacetonate, C5H7O2"}, "about": "A calculated cycle of thermal atomic layer deposition (ALD), in growth on one face of the film itself, so it says nothing of nucleation on another material. Its values are calculated, and use a measurement only where they say so. The precursor and the process may never have been tried, and volatility wasn't calculated. * marks an adsorbed species, (g) a gas and (s) a solid. Formulas show which atoms are joined, and no multiple bonds.", "caveat": "In rev-vdW-DF2's tests of this slab with Cl, CO and an adatom, a finer k-mesh than the energies' moved an energy of adsorption by up to 0.02 eV (0.8%), a wider cell (where the site was the same) by 0.006 eV (0.3%), and more held layers by 0.04 eV (1.9%), where the percentages are of those energies' mean size. The clean slab has no moment in rev-vdW-DF2, but r²SCAN+rVV10 has a magnetic state that is 41 meV an atom lower, which isn't used.", "series": ["Thermal ALD on CoAl(110) with Al(CH3)2Cl and then H2, in which the metal's precursor changes", "Thermal ALD on CoAl(110) from Co(acac)3, in which the co-reactant changes", "Thermal ALD from Co(acac)3 and Al(CH3)2Cl and then H2, in which the film or its face changes"], "conditions": "Co(acac)3 at 10 Pa for 2 s, then Al(CH3)2Cl at 100 Pa for 10 s, then H2 at 100 Pa for 10 s, each followed by 5 s in vacuum. Single Al(CH3)2Cl units are in equilibrium with larger molecules, which are taken to land as such units with no barrier.", "method": {"slab": "The slab was cut from the crystal at rev-vdW-DF2's lattice (a = 2.839 Å), and is 6.2 Å thick, with its lowest 50% of atoms held and Al and Co outermost. It's the face that NiAl and RhAl have lowest in rev-vdW-DF2, and its surface energy is 5% above that of CoAl's own lowest, (210), at the middle of the film's range of chemical potentials.", "dft": "Plane-wave PAW DFT in our DFT code. Each adsorbed fragment and each step was calculated alone on a slab about 11 to 14 Å wide. Learned potentials proposed poses and paths, and rev-vdW-DF2 gave the structures and the adsorbates' harmonic vibrations. r²SCAN+rVV10, optB88-vdW and RPBE are single points on those. optB88-vdW is close kin to rev-vdW-DF2, so their agreement shows little. RPBE has no dispersion, and can leave a molecule unbound on those structures, which acts as a false barrier to its landing, so its kinetics means little for bulky precursors. r²SCAN+rVV10 would make this slab a magnet, so for states with a moment it ran without spin, and rev-vdW-DF2's change with spin was added. ", "network": "The steps were listed by rule: the loss of each ligand, the scissions of small fragments, chosen transfers of H and of ligands, and the ways to volatile products. A step outside that list may be faster. A metal complex or silane that any of our cycles doses is taken only in the pose in which it lands, even where a step makes it on the face. Some have a form that is lower by 0.2 to about 2 eV, so such a step can be far too slow. A larger ligand breaks down only by the one or two routes that a rough search with the learned potential PET-MAD found easiest, and takes H in one order. That choice matters: for one Ru precursor, adding other cycles' carbon fragments cut the growth 7 to 600 times, and the precursor's own deposition thousands of times. The co-reactant by itself runs on all this cycle's steps, which depend on the precursor's ligands, so its own deposit, and whether growth counts as self-limited, can differ greatly between cycles on one face.", "rates": "Harmonic transition-state theory, on the adsorbates' own modes less a saddle's lowest, with those under 50 cm⁻¹ raised to that, and ideal gases with their full entropy. There's no tunnelling, and equivalent paths count once. Diffusion and a molecule's landing in its adsorbed state are assumed to have no barrier. An atom joins or leaves a solid, with no barrier, as a bare adatom. On a flat face a lone one usually lies well above the solid, so the last ligand may leave more easily at a real step or island. A metal atom can also do so with one of the face's O, as at a kink, and in a further run with one halogen. Either can give etching, which may or may not be real. Where DFT's layers of a compound film's own elements, or of Al or Zn, gather into islands, atoms also pass straight between those and the solids, which can speed etching as well as growth, though a step's values are a lone adatom's. Other atoms first have to leave theirs.", "simulation": "Our own mean-field rate equations, with 15 sites a nm² and nothing fitted to measurements, ran from the clean face for up to 100 cycles. Residues can go on building up for thousands, so even a growth that isn't marked as still changing may later fall, or stop. By-products never return, one with a metal, Si or B but no C or H leaves no faster than its vapour pressure in that functional allows (where it isn't also a reactant, and the calculated solids and 100 Pa of O2 can make it up; RPBE's is often many powers of ten above the others', and can give false etching), and the face keeps its structure. In a cycle, residues stay on top and block the face, and a solid that their chemical potentials favour is only noted. The precursor was also run by itself, on the steps that all its cycles on this face share, and once more with its metal's carbides, nitrides, oxides and phosphides free to grow and one atomic layer of the film within reach. Any carbon of its own can also become graphite, with no barrier, in a third such run, and in no other. In those three its own O, and its N except on a nitride, are crowded as its other fragments are. No other solid has a surface of its own, so the model can miss the growth of an oxide that ends a real window. The cycles ended sooner only where they repeated exactly, or were very slow to integrate. Any others are marked as still changing if their deposit varied by over 5% plus 0.005 atoms a nm² in the last 30, unless they swing. A swing's mean can depend on the time steps. The metal and each calculated compound of the film's two elements can grow, with no barrier to nucleation or to mixing, though a bare metal atom reaches a compound only through its pure solid, and one atomic layer of the earlier film can react in each cycle, or in the whole of a reactant's run by itself. Many windows rest on that depth. Bare foreign adatoms that are under 1e-20 a site name no solid, unless the face also holds islands of them, or bare carbon chains.", "crowding": "A fragment's binding weakens as in DFT's layers of it, or of one with the same two or more atoms other than H, and steeply beyond the densest, which a small cell can make too sharp for a large ligand. Any other, and NH3, is raised by the layer's spreading pressure times its van der Waals footprint, and if it's volatile by at most its binding. Any attraction in DFT's layers is left out, unless single atoms gather into islands. A gas with a calculated vapour pressure counts as volatile above 1e-4 Pa, a sharp switch that can itself start or stop the growth. Only this cycle's own layers lend their curves, so another cycle on this face may crowd the same fragment differently. A molecule that may lie on top of the layer takes almost no room, so one that evaporates slowly can pile up past a layer. A metal complex's saddle is raised as its reactants are, and any other by the mean of its two sides. There are no hydrogen bonds between unlike species, so NH3 and H2O are hindered too much. In 5678 of our rev-vdW-DF2 calculations of a fragment or a saddle in a layer of another, made after this rule was chosen, the mean rise was 0.52 eV, and 0.80 eV by this rule, whose mean error was 0.50 eV (77% of the rises' mean size). 40% of those layers were of O, CO, Cl or F, and 75% on pure metals. A full layer can jam, since a step's products need their whole size in it, which can give a false lack of growth. Growth can be very sensitive to those sizes: making one residue 7% smaller cut one cycle's a hundredfold, and giving fragments that differ only in H their own sizes, in place of one, moved some onsets by over 200 K, in several functionals alike. The model also assumes that H crowds only H, that bare metal atoms crowd only each other, that a co-reactant's own O, N, halogen, Si, B, Al or Zn species crowd only each other (but for O beside a halide or oxide precursor), and that all the rest crowd each other. In DFT's layers those groups do crowd each other. The assumption stands in for a real layer's defects and for reactions on top of it, so the groups' amounts can add up to more than a real face holds. One further run has a single group. Where a layer was calculated in two cells, and its lone fragment binds more strongly in the wider one than in the narrower, that gain is left out, as is any smaller repulsion."}, "checks_against_measurements": ["This model missed our pass mark against published processes (70% of each outcome right, and temperatures within 50 K, better than guessing their median and 75% in order). So did an earlier version, whose cases guided its changes. It ran at its own doses, on flat faces, and is fitted to no case, but wasn't built blind to any. Growth counted, self-limited or not, at any temperature that the paper tried, unless one foreign solid stayed favoured. The figures are rev-vdW-DF2's. Its new cases are too few for a pass. Of 6 processes that grew the metal, it grew it in 3, but all of those are just old cases with one more dose. In 6 that grew an oxide or a nitride, it grew no metal, but nothing else either. For 7 precursors, its temperatures of decomposition were a mean 219 K from the published ones (42% of the absolute temperature; +162 K with its sign), or 120 K (23%; +40 K) if their carbon can become graphite, against 85 K for guessing their median. Many of the published ones are only upper bounds, and one is disputed. On the old cases, which are no test of the changes, it grew the metal in 19 of the 24 that did (RPBE in 4, and rev-vdW-DF2 in 2 if every adsorbate crowds every other), and wrongly in 3 of the 11 that didn't. It was off by 78 K (16%; +58 K) in 18 lowest reported temperatures of growth, against 47 K for guessing, and by 267 K (50%; +255 K) in 8 of decomposition, or 126 K (24%; +37 K) with graphite, against 86 K. Temperatures outside 50 to 650 °C count as those ends, and without graphite 9 of the 15 precursors didn't decompose below 650 °C. Most of the processes that grew the metal burn the ligands of Ru, Rh or Ir, and none confirms the model's growth from a chloride, or of a silicide or an aluminide.", "Against the tabulated enthalpies of 26 whole reactions of 12 precursors (halides, carbonyls and RuO₄), for each molecule of precursor, the mean absolute error was 1.57 eV (47% of the mean size) in rev-vdW-DF2, 1.59 (47%) in r²SCAN+rVV10, 1.94 (57%) in optB88-vdW and 1.76 (52%) in RPBE. Every one was too far uphill in every method, so the methods' spread doesn't show this error. VASP repeated three of them in all but RPBE, and was a further 0.05 to 0.36 eV uphill (2% to 13% of the error). In rev-vdW-DF2, 93 differences between them of over 0.3 eV (5.1 on average) were 15% off, and 95% had the right sign. So rev-vdW-DF2 missed our pass mark (0.5 eV and 15%). For 3 that burn two precursors' ligands, the mean absolute error was 5.53 eV (8.9% of the mean size) in rev-vdW-DF2, 4.46 (7.1%) in r²SCAN+rVV10, 5.67 (9.1%) in optB88-vdW and 4.88 (7.8%) in RPBE. So rev-vdW-DF2 missed our pass mark (the same).", "Against 15 barriers of small molecules on Ru, Rh, Ir and NiAl, derived from measurements (three are those of functionals that match molecular beams, one of them RPBE), the mean absolute error was 0.41 eV (46% of the mean size) in rev-vdW-DF2, 0.50 (55%) in r²SCAN+rVV10, 0.35 (39%) in optB88-vdW and 0.16 (18%) in RPBE. On average rev-vdW-DF2 put the 7 from the gas 0.56 eV (77%) too low, the 5 splittings on the surface 0.29 eV (31%) too low and the 3 recombinations 0.28 eV (22%) too high. In rev-vdW-DF2, 29 differences between them of over 0.2 eV (0.87 on average) were 58% off, and 86% had the right sign. So rev-vdW-DF2 missed our pass mark (0.2 eV and 25%, with differences under 50% off and 85% right in sign). RPBE met it. Trends between faces are barely tested. No measured case had a halogen, a precursor or a large ligand, or was on Mo or a silicide.", "Against 9 binding energies of H, O and small molecules on Ru, Rh and Ir, derived from measurements, the mean absolute error was 0.33 eV (29% of the mean size) in rev-vdW-DF2, 0.49 (43%) in r²SCAN+rVV10, 0.33 (29%) in optB88-vdW and 0.29 (25%) in RPBE. In rev-vdW-DF2, all of them were too strong. RPBE's error is mostly that of NH₃ and two alkanes, which it binds too weakly or not at all. In rev-vdW-DF2, 7 differences between them of over 0.2 eV (0.61 on average) were 25% off, and 100% had the right sign. So rev-vdW-DF2 missed our pass mark (0.2 eV and 25%, with differences under 50% off and 85% right in sign). Trends between faces are barely tested. No measured case had a halogen, a precursor or a large ligand, or was on Mo or a compound."], "this_network": {"fragments": 97, "steps": {"with a saddle": 130, "with no saddle on their lowest proposed path": 8, "with an estimated top": 4, "dropped, since a fragment of theirs falls apart by itself": 1}, "layers": 16}, "how_steps_are_given": "Each functional's list is the reaction energy and the barrier (electronic, in eV), and log10 of the rate constant per second at 200, 300 and 400 °C. All are for the bare face, and count from reactants that lie apart, so crowding changes them. A rate is the constant times each reactant's coverage, and a landing's is for one site at its dose's pressure. The bonds and the prefactor are rev-vdW-DF2's, and the prefactor goes with the electronic barrier at 300 °C. The lists of fastest steps rank only scissions, chosen transfers and desorption, and not additions or most other reverse steps, which may be faster.", "cycle": {"simulation": "rev-vdW-DF2's at 400 °C", "outcome": "self-limited growth", "its last cycle's balance for each Co atom, to two figures, without traces but with side reactions, which an endless supply of gas can make huge": "Co(acac)3(g) + 9.3 Al(CH3)2Cl(g) + 1.3 H2(g) → 0.0079 Co2Al5(s) + 0.98 CoAl(s) + 0.5 AlCl3(g) + 7.7 AlCl(g) + 0.9 CH3CHCH2(g) + 0.057 CH3CCH(g) + 6.1 C2H4(g) + 6 CO(g) + 0.1 CH3(g) + 12 CH4(g)", "route": "One closed route along that cycle's net flows, for one unit of CoAl. Others run beside it, so its net reaction needn't be the balance. On balance this route takes up no H2.", "net": {"reaction": "Co(acac)3(g) + 3/2 Al(CH3)2Cl(g) → CoAl(s) + 1/2 AlCl3(g) + 9/2 C2H4(g) + 6 CO(g) + 3 CH4(g)", "electronic energy, and free energy at 200, 300 and 400 °C with each gas at 1 bar, in eV": {"rev-vdW-DF2": [8.21, -0.84, -2.54, -4.21], "r²SCAN+rVV10": [9.54, 0.49, -1.2, -2.88], "optB88-vdW": [8.14, -0.91, -2.61, -4.28], "RPBE": [5.14, -3.9, -5.6, -7.27]}, "agreement": "The functionals agree on the sign at 300 °C, where they differ by up to 4.40 eV, or 147% of its mean size.", "by_other_methods": {"about": "Enthalpy at 298 K, partly from measurement. The gases and the solid's free atoms are in each method, in Gaussians, with rev-vdW-DF2's vibrations. The atoms condense by their elements' measured enthalpies of sublimation (CRC Handbook, 2000), and a compound forms from its elements in rev-vdW-DF2. It has no spin–orbit coupling, whose lowering of a heavy atom would put deposition further downhill. No rate or simulation uses it. Against the tabulated enthalpies of 12 reductions of gaseous halides and oxides by H₂, the mean absolute error was 0.46 eV (20% of the mean size) in ωB97M-V, 0.55 (23%) in ωB97M(2) and 0.35 (15%) in CCSD(T). So ωB97M-V missed our pass mark (0.5 eV and 15%). On the 26 reactions by which the slabs' methods were checked, the mean absolute error was 0.72 eV (21% of the mean size) in ωB97M-V, 0.85 (25%) in ωB97M(2) and 0.32 (9.4%) in CCSD(T). On the 3 that burn ligands, the mean absolute error was 1.68 eV (2.7% of the mean size) in ωB97M-V, 1.68 (2.7%) in ωB97M(2) and 0.32 (2.1%) in CCSD(T) (on the 1 that gave a value). No scored case had Rh or Ir. The double hybrid ωB97M(2) can break down on Ni and Co complexes: it gives 4.0 eV for Ni(CO)4 → Ni + 4 CO, over twice CCSD(T)'s 1.9. No scored case had Co.", "enthalpy_at_25_°C_eV": {"ωB97M-V": 5.08, "ωB97M(2)": 5.77}}}, "doses": [{"dose": "Co(acac)3", "sum": "Co(acac)3(g) + Al* → CoAl(s) + 3/2 CCCHCC* + 3/2 CCC* + 3 CO(g) + 39/4 H2(g) + 3 O*", "steps": [{"step": "Co(acac)3(g) → Co(acac)3*", "rev-vdW-DF2": [-2.26, 0.0, 3.6, 3.6, 3.6], "r²SCAN+rVV10": [-2.81, 0.0, 3.6, 3.6, 3.6], "optB88-vdW": [-2.21, 0.0, 3.6, 3.6, 3.6], "RPBE": [1.4, 1.4, -20.6, -18.0, -16.2]}, {"step": "Co(acac)3* → Co(CH3C(O)CHC(CH2)O)(acac)2* + H*", "rev-vdW-DF2": [-1.27, 0.17, 11.9, 12.0, 12.1], "r²SCAN+rVV10": [-1.25, 0.2, 11.6, 11.8, 11.9], "optB88-vdW": [-1.11, 0.25, 11.1, 11.4, 11.5], "RPBE": [0.01, 10.1, 10.6, 10.9], "bonds_at_the_saddle": "C–H 1.35 Å", "log10_prefactor": 13.5}, {"step": "Co(CH3C(O)CHC(CH2)O)(acac)2* → Co(acac)2* + CH3C(O)CHC(CH2)O*", "note": "Its lowest proposed path had no saddle. Any further barrier is the height of a pose on that path over the lowest one.", "rev-vdW-DF2": [-1.16, 0.19, 11.8, 12.2, 12.5], "r²SCAN+rVV10": [-1.12, 10.7, 11.3, 11.7], "optB88-vdW": [-1.0, 0.2, 11.7, 12.2, 12.5], "RPBE": [-1.45, 0.0, 13.0, 13.1, 13.1], "log10_prefactor": 13.9}, {"step": "Co(acac)2* → Co(CH3C(O)CHC(CH2)O)(acac)* + H*", "rev-vdW-DF2": [-0.17, 0.57, 8.5, 9.3, 9.9], "r²SCAN+rVV10": [-0.16, 0.56, 8.7, 9.4, 10.0], "optB88-vdW": [-0.28, 0.58, 8.4, 9.2, 9.8], "RPBE": [-0.62, 0.63, 7.8, 8.8, 9.4], "bonds_at_the_saddle": "C–H 1.52 Å", "log10_prefactor": 14.3}, {"step": "Co(CH3C(O)CHC(CH2)O)(acac)* → Co(acac)* + CH3C(O)CHC(CH2)O*", "note": "Its top is the highest of several saddles.", "rev-vdW-DF2": [-0.45, 0.68, 6.3, 7.5, 8.4], "r²SCAN+rVV10": [-0.1, 1.8, 3.9, 5.3], "optB88-vdW": [-0.27, 0.66, 6.5, 7.7, 8.5], "RPBE": [-0.25, 0.25, 10.8, 11.3, 11.6], "bonds_at_the_saddle": "Co–O 1.98 Å", "log10_prefactor": 13.5}, {"step": "Co(acac)* → Co(CH3C(O)CHC(CH2)O)* + H*", "rev-vdW-DF2": [-0.31, 0.85, 5.7, 7.1, 8.1], "r²SCAN+rVV10": [0.86, 5.6, 7.0, 8.0], "optB88-vdW": [-0.26, 0.84, 5.8, 7.2, 8.2], "RPBE": [-0.51, 0.45, 10.0, 10.7, 11.1], "bonds_at_the_saddle": "C–H 1.47 Å", "log10_prefactor": 14.6}, {"step": "Co(CH3C(O)CHC(CH2)O)* → Co* + CH3C(O)CHC(CH2)O*", "rev-vdW-DF2": [-0.03, 0.49, 6.9, 7.7, 8.4], "r²SCAN+rVV10": [0.1, 6.6, 7.5, 8.2], "optB88-vdW": [0.03, 0.51, 6.7, 7.6, 8.2], "RPBE": [0.47, 0.95, 2.0, 3.7, 4.9], "bonds_at_the_saddle": "Co–O 2.30 Å", "log10_prefactor": 12.1}, {"step": "CH3C(O)CHC(CH2)O* → CH3CCHC(CH2)O* + O*", "times": "3", "rev-vdW-DF2": [-0.26, 0.77, 5.6, 6.9, 7.9], "r²SCAN+rVV10": [-0.47, 0.78, 5.4, 6.8, 7.7], "optB88-vdW": [-0.35, 0.71, 6.2, 7.4, 8.3], "RPBE": [-0.2, 0.93, 3.9, 5.5, 6.7], "bonds_at_the_saddle": "C–O 1.95 Å", "log10_prefactor": 13.7}, {"step": "CH3CCHC(CH2)O* → CH3CCHCCH2* + O*", "times": "3", "rev-vdW-DF2": [-0.65, 0.54, 8.4, 9.3, 9.9], "r²SCAN+rVV10": [-0.66, 0.66, 7.0, 8.1, 8.9], "optB88-vdW": [-0.71, 8.6, 9.4, 10.0], "RPBE": [0.61, 7.6, 8.6, 9.3], "bonds_at_the_saddle": "C–O 1.75 Å", "log10_prefactor": 14.0}, {"step": "CH3CCHCCH2* → CH3CCHCCH* + H*", "times": "3", "rev-vdW-DF2": [-0.69, 0.2, 12.2, 12.4, 12.5], "r²SCAN+rVV10": [-0.86, 0.14, 12.9, 12.9, 13.0], "optB88-vdW": [-0.63, 0.28, 11.3, 11.7, 11.9], "RPBE": [-0.6, 0.27, 11.4, 11.8, 12.0], "bonds_at_the_saddle": "C–H 1.53 Å", "log10_prefactor": 14.2}, {"step": "CH3CCHCCH* → CH2CCHCCH* + H*", "times": "3", "rev-vdW-DF2": [-0.32, 0.72, 5.9, 7.0, 7.8], "r²SCAN+rVV10": [-0.46, 0.74, 5.7, 6.9, 7.7], "optB88-vdW": [0.86, 4.5, 5.8, 6.8], "RPBE": [-0.15, 0.93, 3.7, 5.2, 6.3], "bonds_at_the_saddle": "C–H 1.55 Å", "log10_prefactor": 13.4}, {"step": "CH2CCHCCH* → CHCCHCCH* + H*", "times": "3", "rev-vdW-DF2": [-0.4, 0.42, 9.7, 10.2, 10.6], "r²SCAN+rVV10": [-0.47, 0.4, 9.8, 10.4, 10.8], "optB88-vdW": [-0.3, 0.53, 8.5, 9.2, 9.8], "RPBE": [-0.24, 0.57, 8.0, 8.8, 9.5], "bonds_at_the_saddle": "C–H 1.57 Å", "log10_prefactor": 13.9}, {"step": "CHCCHCCH* → CHCCHCC* + H*", "times": "3", "rev-vdW-DF2": [-0.05, 0.84, 5.5, 6.9, 7.9], "r²SCAN+rVV10": [-0.09, 0.86, 5.3, 6.7, 7.7], "optB88-vdW": [-0.03, 0.87, 5.2, 6.6, 7.6], "RPBE": [-0.02, 0.88, 5.1, 6.5, 7.6], "bonds_at_the_saddle": "C–H 1.53 Å", "log10_prefactor": 14.3}, {"step": "CHCCHCC* → CCCHCC* + H*", "times": "3", "rev-vdW-DF2": [0.23, 1.04, 3.6, 5.3, 6.6], "r²SCAN+rVV10": [0.2, 1.13, 2.6, 4.5, 5.9], "optB88-vdW": [0.27, 1.06, 3.4, 5.2, 6.4], "RPBE": [0.28, 1.09, 3.0, 4.8, 6.1], "bonds_at_the_saddle": "C–H 1.60 Å", "log10_prefactor": 14.5}, {"step": "CCCHCC* → CCCCC* + H*", "times": "3/2", "rev-vdW-DF2": [0.65, 1.65, -2.8, 0.0, 2.0], "r²SCAN+rVV10": [0.72, 1.73, -3.5, -0.6, 1.5], "optB88-vdW": [0.66, 1.7, -3.2, -0.3, 1.7], "RPBE": [0.85, 1.76, -3.9, -0.9, 1.2], "bonds_at_the_saddle": "C–H 1.61 Å", "log10_prefactor": 14.6}, {"step": "CCCCC* → CCC* + C2*", "times": "3/2", "rev-vdW-DF2": [0.12, 1.4, -1.5, 2.9], "r²SCAN+rVV10": [0.07, 1.37, 1.3, 3.1], "optB88-vdW": [0.07, 1.44, -1.9, 0.7, 2.6], "RPBE": [0.06, 1.3, -0.4, 2.0, 3.6], "bonds_at_the_saddle": "C–C 1.91 Å", "log10_prefactor": 13.4}, {"step": "C2* → 2 C*", "times": "3/2", "rev-vdW-DF2": [-0.5, 1.18, 0.6, 2.8, 4.3], "r²SCAN+rVV10": [-0.77, 1.17, 0.7, 2.9, 4.3], "optB88-vdW": [-0.38, 1.28, -0.5, 1.8, 3.5], "RPBE": [-0.2, 1.53, -3.1, -0.4, 1.6], "bonds_at_the_saddle": "C–C 2.00 Å", "log10_prefactor": 13.1}, {"step": "C* + O* → CO*", "times": "3", "rev-vdW-DF2": [-0.25, 1.7, -4.5, -1.4, 0.8], "r²SCAN+rVV10": [-0.12, 1.91, -6.7, -3.2, -0.8], "optB88-vdW": [-0.19, 1.76, -5.2, -1.9, 0.3], "RPBE": [-0.82, 1.52, -2.6, 0.2, 2.1], "bonds_at_the_saddle": "C–O 1.75 Å", "log10_prefactor": 13.5}, {"step": "CO* → CO(g)", "times": "3", "rev-vdW-DF2": [2.3, 2.3, -7.9, -3.8, -0.9], "r²SCAN+rVV10": [2.53, 2.53, -10.3, -5.8, -2.6], "optB88-vdW": [2.23, 2.23, -7.1, -3.2, -0.4], "RPBE": [1.9, 1.9, -3.6, -0.3, 2.1], "log10_prefactor": 16.4}, {"step": "2 H* → H2*, with no saddle by assumption", "times": "39/4", "note": "Many starts of H2* fell apart as they relaxed on the learned potential PET-MAD, so the simulation lets it split and rejoin with no saddle, beside any path that has one. DFT didn't test that.", "reaction_energy_eV": {"rev-vdW-DF2": 1.43, "r²SCAN+rVV10": 1.67, "optB88-vdW": 1.3, "RPBE": 1.2}}, {"step": "H2* → H2(g)", "times": "39/4", "rev-vdW-DF2": [0.04, 0.04, 11.6, 11.5, 11.4], "r²SCAN+rVV10": [0.04, 0.04, 11.7, 11.6, 11.5], "optB88-vdW": [0.05, 0.05, 11.5, 11.4, 11.3], "RPBE": [0.0, 0.0, 12.1, 11.9, 11.8], "log10_prefactor": 11.9}, {"step": "Co* → Co(s)", "note": "r²SCAN+rVV10's energy is left out, since the adatom's borrowed change with spin wouldn't cancel against the solid's own. That functional's simulation still uses it.", "reaction_energy_eV": {"rev-vdW-DF2": -0.96, "optB88-vdW": -0.91, "RPBE": -0.7}}, {"step": "Co(s) + Al* → CoAl(s)", "reaction_energy_eV": {"rev-vdW-DF2": -0.65, "r²SCAN+rVV10": -0.53, "optB88-vdW": -0.62, "RPBE": -0.77}}]}, {"dose": "Al(CH3)2Cl", "sum": "3/2 Al(CH3)2Cl(g) + 3 O* → 1/2 AlCl3(g) + Al* + 3 CO(g) + 9/2 H2(g)", "steps": [{"step": "Al(CH3)2Cl(g) → Al(CH3)2Cl*", "times": "3/2", "rev-vdW-DF2": [-1.55, 0.0, 4.7, 4.9, 4.8], "r²SCAN+rVV10": [-1.72, 0.0, 4.0, 4.8, 4.8], "optB88-vdW": [-1.54, 0.0, 4.5, 4.9, 4.8], "RPBE": [-0.54, 0.0, 4.9, 4.9, 4.4]}, {"step": "Al(CH3)2Cl* → Al(CH3)Cl* + CH3*", "times": "3/2", "rev-vdW-DF2": [-0.6, 9.9, 10.2, 10.5], "r²SCAN+rVV10": [-0.85, 0.09, 11.2, 11.3, 11.4], "optB88-vdW": [-0.47, 0.26, 9.4, 9.8, 10.1], "RPBE": [-0.5, 0.33, 8.6, 9.2, 9.6], "bonds_at_the_saddle": "Al–C 2.27 Å", "log10_prefactor": 12.1}, {"step": "Al(CH3)Cl* → Al(CH3)* + Cl*", "rev-vdW-DF2": [-0.3, 0.09, 11.2, 11.4, 11.5], "r²SCAN+rVV10": [-0.36, 0.1, 11.1, 11.3, 11.5], "optB88-vdW": [-0.24, 0.12, 10.9, 11.1, 11.3], "RPBE": [-0.2, 0.15, 10.5, 10.8, 11.0], "bonds_at_the_saddle": "Al–Cl 2.60 Å", "log10_prefactor": 12.2}, {"step": "Al(CH3)Cl* → AlCl* + CH3*", "times": "1/2", "rev-vdW-DF2": [-0.28, 0.31, 8.3, 8.8, 9.2], "r²SCAN+rVV10": [-0.37, 8.5, 9.0, 9.3], "optB88-vdW": [-0.17, 0.36, 7.7, 8.4, 8.8], "RPBE": [-0.16, 0.37, 7.6, 8.3, 8.7], "bonds_at_the_saddle": "Al–C 2.29 Å", "log10_prefactor": 11.5}, {"step": "Al(CH3)* → Al* + CH3*", "rev-vdW-DF2": [0.53, 1.29, -1.5, 0.8, 2.4], "r²SCAN+rVV10": [0.5, 1.38, -2.5, 0.0, 1.7], "optB88-vdW": [0.64, 1.37, -2.4, 0.1, 1.8], "RPBE": [0.96, 1.66, -5.5, -2.5, -0.4], "bonds_at_the_saddle": "Al–C 2.38 Å", "log10_prefactor": 12.1}, {"step": "AlCl* + Cl* → AlCl2*", "times": "1/2", "rev-vdW-DF2": [0.33, 7.3, 8.3, 9.0], "r²SCAN+rVV10": [0.38, 0.6, 6.4, 7.6, 8.3], "optB88-vdW": [0.27, 0.48, 7.8, 8.7, 9.3], "RPBE": [0.45, 8.1, 8.9, 9.5], "bonds_at_the_saddle": "Al–Cl 2.54 Å", "log10_prefactor": 12.9}, {"step": "AlCl2* + Cl* → AlCl3*, with no saddle by assumption", "times": "1/2", "note": "Many starts of AlCl3* fell apart as they relaxed on the learned potential PET-MAD, so the simulation lets it split and rejoin with no saddle, beside any path that has one. DFT didn't test that.", "reaction_energy_eV": {"rev-vdW-DF2": 0.4, "r²SCAN+rVV10": 0.63, "optB88-vdW": 0.3}}, {"step": "AlCl3* → AlCl3(g)", "times": "1/2", "rev-vdW-DF2": [1.95, 1.95, -3.9, -0.4, 2.0], "r²SCAN+rVV10": [2.07, 2.07, -5.1, -1.5], "optB88-vdW": [1.96, 1.96, -4.0, -0.5, 1.9], "RPBE": [0.97, 0.97, 6.6, 8.2, 9.3], "log10_prefactor": 16.7}, {"step": "CH3* → CH2* + H*", "times": "3", "rev-vdW-DF2": [-0.11, 0.39, 9.9, 10.5, 10.9], "r²SCAN+rVV10": [-0.19, 0.43, 9.5, 10.2, 10.6], "optB88-vdW": [-0.01, 0.43, 9.4, 10.1, 10.6], "RPBE": [-0.02, 0.44, 9.4, 10.1, 10.5], "bonds_at_the_saddle": "C–H 1.72 Å", "log10_prefactor": 13.9}, {"step": "CH2* → CH* + H*", "times": "3", "rev-vdW-DF2": [-0.65, 0.05, 12.9, 12.9, 12.9], "r²SCAN+rVV10": [-0.65, 0.06, 12.8, 12.8, 12.9], "optB88-vdW": [-0.65, 0.06, 12.7, 12.8, 12.8], "RPBE": [-0.62, 0.06, 12.8, 12.8, 12.9], "bonds_at_the_saddle": "C–H 1.50 Å", "log10_prefactor": 13.3}, {"step": "CH* + O* → HCO*", "times": "3", "rev-vdW-DF2": [0.74, 1.21, 0.0, 2.2, 3.8], "r²SCAN+rVV10": [0.81, 1.32, -1.2, 1.3, 3.0], "optB88-vdW": [0.81, 1.26, -0.6, 1.8, 3.4], "RPBE": [1.21, 0.0, 2.3, 3.8], "bonds_at_the_saddle": "C–O 1.72 Å", "log10_prefactor": 12.9}, {"step": "HCO* → CO* + H*", "times": "3", "rev-vdW-DF2": [-1.13, 0.62, 7.3, 8.4, 9.1], "r²SCAN+rVV10": [-1.18, 0.78, 5.6, 6.9, 7.9], "optB88-vdW": [0.62, 7.3, 8.3, 9.1], "RPBE": [-1.38, 0.56, 7.9, 8.9, 9.5], "bonds_at_the_saddle": "C–H 1.15 Å", "log10_prefactor": 13.8}, {"step": "CO* → CO(g)", "times": "3", "values": "as above"}, {"step": "2 H* → H2*, with no saddle by assumption", "times": "9/2", "values": "as above"}, {"step": "H2* → H2(g)", "times": "9/2", "values": "as above"}]}, {"dose": "H2", "sum": "3/2 CCCHCC* + 3/2 CCC* + 57/4 H2(g) → 9/2 C2H4(g) + 3 CH4(g)", "steps": [{"step": "H2(g) → H2*", "times": "57/4", "rev-vdW-DF2": [-0.04, 0.0, 5.8, 5.7, 5.7], "r²SCAN+rVV10": [-0.04, 0.0, 5.8, 5.7, 5.7], "optB88-vdW": [-0.05, 0.0, 5.8, 5.7, 5.7], "RPBE": [0.0, 0.0, 5.8, 5.7, 5.7]}, {"step": "H2* → 2 H*, with no saddle by assumption", "times": "57/4", "note": "Many starts of H2* fell apart as they relaxed on the learned potential PET-MAD, so the simulation lets it split and rejoin with no saddle, beside any path that has one. DFT didn't test that.", "reaction_energy_eV": {"rev-vdW-DF2": -1.43, "r²SCAN+rVV10": -1.67, "optB88-vdW": -1.3, "RPBE": -1.2}}, {"step": "CCCHCC* + H* → CHCCHCC*", "times": "3/2", "rev-vdW-DF2": [-0.23, 0.81, 4.1, 5.7, 6.7], "r²SCAN+rVV10": [-0.2, 0.93, 2.8, 4.6, 5.8], "optB88-vdW": [-0.27, 0.78, 4.4, 5.9, 6.9], "RPBE": [-0.28, 0.81, 4.1, 5.6, 6.7], "bonds_at_the_saddle": "C–H 1.60 Å", "log10_prefactor": 12.8}, {"step": "CHCCHCC* → CHCC* + CHC*", "times": "3/2", "rev-vdW-DF2": [0.85, 1.64, -3.8, -0.8, 1.3], "r²SCAN+rVV10": [0.85, 1.66, -4.0, -1.0, 1.2], "optB88-vdW": [0.79, 1.63, -3.7, -0.7, 1.4], "RPBE": [0.99, 1.71, -4.5, -1.4, 0.8], "bonds_at_the_saddle": "C–C 2.17 Å", "log10_prefactor": 13.6}, {"step": "CHCC* → CCC* + H*", "times": "3/2", "rev-vdW-DF2": [-0.13, 0.68, 7.2, 8.2, 9.0], "r²SCAN+rVV10": [-0.19, 0.71, 6.8, 7.9, 8.7], "optB88-vdW": [-0.05, 0.75, 6.4, 7.6, 8.5], "RPBE": [-0.15, 0.69, 7.1, 8.1, 8.9], "bonds_at_the_saddle": "C–H 1.68 Å", "log10_prefactor": 14.2}, {"step": "CCC* → C2* + C*", "times": "3", "rev-vdW-DF2": [-0.07, 1.19, 0.1, 2.3, 3.8], "r²SCAN+rVV10": [-0.11, 1.14, 0.7, 2.8, 4.3], "optB88-vdW": [-0.14, 1.2, 0.0, 2.2, 3.8], "RPBE": [0.18, 1.41, -2.2, 0.4, 2.2], "bonds_at_the_saddle": "C–C 1.86 Å", "log10_prefactor": 12.8}, {"step": "C2* + H* → CHC*", "times": "3", "rev-vdW-DF2": [-0.28, 1.02, 2.3, 4.2, 5.5], "r²SCAN+rVV10": [-0.32, 1.02, 2.3, 4.2, 5.5], "optB88-vdW": [-0.27, 1.06, 1.8, 3.8, 5.2], "RPBE": [-0.35, 0.99, 2.5, 4.4, 5.7], "bonds_at_the_saddle": "C–H 1.62 Å", "log10_prefactor": 13.1}, {"step": "CHC* + H* → CH2C*", "times": "9/2", "rev-vdW-DF2": [0.02, 0.92, 3.8, 5.5, 6.7], "r²SCAN+rVV10": [0.06, 0.96, 3.3, 5.1, 6.4], "optB88-vdW": [0.0, 0.95, 3.4, 5.2, 6.5], "RPBE": [-0.16, 0.81, 4.9, 6.4, 7.5], "bonds_at_the_saddle": "C–H 1.48 Å", "log10_prefactor": 13.6}, {"step": "CH2C* + H* → CH2CH*", "times": "9/2", "rev-vdW-DF2": [0.51, 0.88, 3.4, 5.1, 6.2], "r²SCAN+rVV10": [0.62, 1.01, 2.1, 4.0, 5.3], "optB88-vdW": [0.47, 0.86, 3.6, 5.2, 6.4], "RPBE": [0.46, 0.91, 3.1, 4.8, 6.0], "bonds_at_the_saddle": "C–H 1.58 Å", "log10_prefactor": 12.8}, {"step": "CH2CH* + H* → C2H4*", "times": "9/2", "rev-vdW-DF2": [0.2, 0.5, 7.4, 8.4, 9.1], "r²SCAN+rVV10": [7.3, 8.3, 9.0], "optB88-vdW": [0.18, 7.3, 8.3, 9.0], "RPBE": [0.16, 0.51, 7.4, 8.3, 9.0], "bonds_at_the_saddle": "C–H 1.70 Å", "log10_prefactor": 12.8}, {"step": "C2H4* → C2H4(g)", "times": "9/2", "rev-vdW-DF2": [1.4, 1.4, 2.4, 5.0, 6.7], "r²SCAN+rVV10": [1.69, 1.69, -0.7, 2.4, 4.5], "optB88-vdW": [1.25, 1.25, 4.0, 6.3, 7.8], "RPBE": [0.61, 0.61, 10.8, 11.9, 12.6], "log10_prefactor": 17.2}, {"step": "C* + H* → CH*", "times": "3", "rev-vdW-DF2": [0.14, 1.04, 2.1, 4.0, 5.4], "r²SCAN+rVV10": [0.25, 1.4, 3.5, 4.9], "optB88-vdW": [0.1, 1.05, 2.0, 3.9, 5.3], "RPBE": [-0.11, 1.03, 2.2, 4.1, 5.5], "bonds_at_the_saddle": "C–H 1.53 Å", "log10_prefactor": 13.2}, {"step": "CH* + H* → CH2*", "times": "3", "rev-vdW-DF2": [0.65, 0.69, 5.7, 7.0, 8.0], "r²SCAN+rVV10": [0.65, 0.7, 5.6, 6.9, 7.9], "optB88-vdW": [0.65, 0.71, 5.5, 6.9, 7.9], "RPBE": [0.62, 0.68, 5.8, 7.1, 8.1], "bonds_at_the_saddle": "C–H 1.50 Å", "log10_prefactor": 13.1}, {"step": "CH2* + H* → CH3*", "times": "3", "rev-vdW-DF2": [0.11, 0.5, 6.8, 7.8, 8.6], "r²SCAN+rVV10": [0.19, 0.62, 5.5, 6.8, 7.7], "optB88-vdW": [0.01, 0.44, 7.4, 8.3, 9.0], "RPBE": [0.02, 0.45, 7.3, 8.2, 8.9], "bonds_at_the_saddle": "C–H 1.72 Å", "log10_prefactor": 12.2}, {"step": "CH3* + H* → CH4*", "times": "3", "rev-vdW-DF2": [0.46, 1.06, 2.0, 4.1, 5.6], "r²SCAN+rVV10": [0.7, 1.21, 0.3, 2.7, 4.4], "optB88-vdW": [1.0, 2.6, 4.6, 6.0], "RPBE": [-0.03, 0.9, 3.7, 5.5, 6.7], "bonds_at_the_saddle": "C–H 1.51 Å", "log10_prefactor": 13.4}, {"step": "CH4* → CH4(g)", "times": "3", "rev-vdW-DF2": [0.12, 0.12, 11.6, 11.6, 11.6], "r²SCAN+rVV10": [0.13, 0.13, 11.5, 11.5, 11.5], "optB88-vdW": [0.15, 0.15, 11.2, 11.3, 11.3], "RPBE": [-0.05, 0.0, 13.0, 13.1, 12.8], "log10_prefactor": 12.6}]}]}, "competing_reactions": {"fastest_steps_of_each_reactant_and_ligand": {"Co(acac)3*": [{"step": "Co(acac)3* → Co(CH3C(O)CHC(CH2)O)(acac)2* + H*", "values": "as above"}, {"step": "Co(acac)3* → Co(acac)2* + acac*", "note": "Its top is the highest of several saddles.", "rev-vdW-DF2": [-2.08, 0.36, 10.1, 10.7, 11.2], "r²SCAN+rVV10": [-2.05, 6.8, 8.0, 8.9], "optB88-vdW": [-1.8, 0.32, 10.6, 11.1, 11.5], "RPBE": [-1.2, 0.06, 13.0, 13.1, 13.1], "bonds_at_the_saddle": "Co–O 2.11 Å", "log10_prefactor": 13.9}, {"step": "Co(acac)3* → Co(acac)3(g)", "rev-vdW-DF2": [2.26, 2.26, -1.8, 2.5, 5.5], "r²SCAN+rVV10": [2.81, 2.81, -7.7, -2.3, 1.3], "optB88-vdW": [2.21, 2.21, -1.3, 2.9, 5.8], "RPBE": [-1.4, 0.0, 13.0, 13.1, 13.1], "log10_prefactor": 22.4}], "Al(CH3)2Cl*": [{"step": "Al(CH3)2Cl* → Al(CH3)2* + Cl*", "note": "Its lowest proposed path had no saddle. Any further barrier is the height of a pose on that path over the lowest one.", "rev-vdW-DF2": [-0.2, 0.0, 13.0, 13.1, 13.1], "r²SCAN+rVV10": [-0.26, 0.0, 13.0, 13.1, 13.1], "optB88-vdW": [-0.14, 0.0, 13.0, 13.1, 13.1], "RPBE": [-0.19, 0.0, 13.0, 13.1, 13.1], "log10_prefactor": 13.1}, {"step": "Al(CH3)2Cl* → Al(CH3)Cl* + CH3*", "values": "as above"}, {"step": "Al(CH3)2Cl* → Al(CH3)2Cl(g)", "rev-vdW-DF2": [1.55, 1.55, 1.4, 4.2, 6.0], "r²SCAN+rVV10": [1.72, 1.72, -0.3, 2.7, 4.8], "optB88-vdW": [1.54, 1.54, 1.6, 4.3, 6.1], "RPBE": [0.54, 0.54, 12.2, 13.1, 13.1], "log10_prefactor": 17.8}], "H2*": [{"step": "H2* → H2(g)", "values": "as above"}, {"step": "H2* → 2 H*", "rev-vdW-DF2": [-1.43, 0.07, 10.5, 10.5, 10.6], "r²SCAN+rVV10": [-1.67, 0.01, 11.1, 11.1, 11.1], "optB88-vdW": [-1.3, 0.08, 10.3, 10.4, 10.5], "RPBE": [-1.2, 0.15, 9.6, 9.8, 10.0], "bonds_at_the_saddle": "H–H 0.76 Å", "log10_prefactor": 11.1}], "acac*": [{"step": "acac* → CH3C(O)CHC(CH2)O* + H*", "rev-vdW-DF2": [-0.35, 0.56, 8.0, 8.9, 9.5], "r²SCAN+rVV10": [-0.32, 0.63, 7.3, 8.3, 9.0], "optB88-vdW": [-0.31, 0.61, 7.5, 8.4, 9.1], "RPBE": [-0.24, 0.73, 6.2, 7.4, 8.2], "bonds_at_the_saddle": "C–H 1.50 Å", "log10_prefactor": 13.8}, {"step": "acac* → CH3CCHC(CH3)O* + O*", "rev-vdW-DF2": [-0.28, 0.57, 7.5, 8.5, 9.3], "r²SCAN+rVV10": [-0.36, 0.65, 6.7, 7.8, 8.6], "optB88-vdW": [-0.37, 0.45, 8.8, 9.6, 10.1], "RPBE": [-0.24, 0.53, 7.9, 8.9, 9.5], "bonds_at_the_saddle": "C–O 1.76 Å", "log10_prefactor": 13.5}, {"step": "acac* → CH3C(CH)O* + CH3CO*", "rev-vdW-DF2": [-0.08, 0.64, 7.1, 8.2, 9.0], "r²SCAN+rVV10": [-0.05, 0.81, 5.2, 6.7, 7.7], "optB88-vdW": [-0.1, 0.61, 7.4, 8.5, 9.3], "RPBE": [-0.33, 0.48, 8.7, 9.6, 10.2], "bonds_at_the_saddle": "C–C 1.85 Å", "log10_prefactor": 13.8}], "CH3*": [{"step": "CH3* → CH2* + H*", "values": "as above"}, {"step": "CH3* → CH3(g)", "rev-vdW-DF2": [2.3, 2.3, -7.2, -3.0, -0.2], "r²SCAN+rVV10": [2.32, 2.32, -7.3, -3.2, -0.3], "optB88-vdW": [2.18, 2.18, -5.8, -1.9, 0.8], "RPBE": [1.69, 1.69, -0.7, 2.3, 4.4], "log10_prefactor": 17.2}]}, "the_precursor_alone": {"about": "One dose and purge of the precursor on the clean face at 400 °C, in rev-vdW-DF2's simulation.", "gases_given_off_less_taken_up_per_nm2": {"H2(g)": 6.4, "Co(acac)3(g)": -0.66, "CO(g)": 0.4}, "left_on_each_nm2": {"O*": 3.6, "CCCHCC*": 1.0, "CCC*": 0.97, "Co*": 0.23, "C*": 0.23, "CCCCC*": 0.21}, "one_of_its_routes": "Co(acac)3(g) → Co(s) + 3 CCCHCC* + 9 H2(g) + 6 O*", "steps": [{"step": "Co(acac)3(g) → Co(acac)3*", "values": "as above"}, {"step": "Co(acac)3* → Co(CH3C(O)CHC(CH2)O)(acac)2* + H*", "values": "as above"}, {"step": "Co(CH3C(O)CHC(CH2)O)(acac)2* → Co(acac)2* + CH3C(O)CHC(CH2)O*", "values": "as above"}, {"step": "Co(acac)2* → Co(CH3C(O)CHC(CH2)O)(acac)* + H*", "values": "as above"}, {"step": "Co(CH3C(O)CHC(CH2)O)(acac)* → Co(acac)* + CH3C(O)CHC(CH2)O*", "values": "as above"}, {"step": "Co(acac)* → Co(CH3C(O)CHC(CH2)O)* + H*", "values": "as above"}, {"step": "Co(CH3C(O)CHC(CH2)O)* → Co* + CH3C(O)CHC(CH2)O*", "values": "as above"}, {"step": "CH3C(O)CHC(CH2)O* → CH3CCHC(CH2)O* + O*", "times": "3", "values": "as above"}, {"step": "CH3CCHC(CH2)O* → CH3CCHCCH2* + O*", "times": "3", "values": "as above"}, {"step": "CH3CCHCCH2* → CH3CCHCCH* + H*", "times": "3", "values": "as above"}, {"step": "CH3CCHCCH* → CH2CCHCCH* + H*", "times": "3", "values": "as above"}, {"step": "CH2CCHCCH* → CHCCHCCH* + H*", "times": "3", "values": "as above"}, {"step": "CHCCHCCH* → CHCCHCC* + H*", "times": "3", "values": "as above"}, {"step": "CHCCHCC* → CCCHCC* + H*", "times": "3", "values": "as above"}, {"step": "2 H* → H2*, with no saddle by assumption", "times": "9", "values": "as above"}, {"step": "H2* → H2(g)", "times": "9", "values": "as above"}, {"step": "Co* → Co(s)", "values": "as above"}]}, "by_thermodynamics": {"about": "Each reactant's most favourable overall reaction by itself or with the film, whatever its rate, among the calculated solids and this network's gases, by rev-vdW-DF2's free energy at 300 °C.", "Co(acac)3": {"reaction": "4 CoAl(s) + Co(acac)3(g) → 2 Al2O3(s) + 5 Co(s) + 39/4 C(s) + 21/4 CH4(g)", "electronic energy, and free energy at 200, 300 and 400 °C with each gas at 1 bar, in eV": {"rev-vdW-DF2": [-19.05, -21.28, -21.65, -22.0], "r²SCAN+rVV10": [-20.88, -23.1, -23.48, -23.82], "optB88-vdW": [-20.06, -22.29, -22.66, -23.01], "RPBE": [-15.67, -17.89, -18.27, -18.62]}, "agreement": "The functionals agree on the sign at 300 °C, where they differ by up to 5.21 eV, or 24% of its mean size."}, "Al(CH3)2Cl": {"reaction": "Al(CH3)2Cl(g) → 1/6 Al4C3(s) + 1/3 AlCl3(s) + 3/2 CH4(g)", "electronic energy, and free energy at 200, 300 and 400 °C with each gas at 1 bar, in eV": {"rev-vdW-DF2": [-1.28, -1.12, -1.09, -1.06], "r²SCAN+rVV10": [-1.42, -1.27, -1.24, -1.2], "optB88-vdW": [-1.3, -1.15, -1.12, -1.08], "RPBE": [-0.7, -0.54, -0.51, -0.48]}, "agreement": "The functionals agree on the sign at 300 °C, where they differ by up to 0.73 eV, or 74% of its mean size."}, "H2": "none"}, "decomposition_in_the_gas": {"method": "Single points in Gaussian bases in our DFT code, on PBE0-D3(BJ) structures, for the single steps that a search with the learned potential OrbMol-v2 found likeliest. Saddles have transition-state theory's rates, and bonds that break without one a ceiling, from rejoining at every collision. The rates are for 10 Pa of the vapour in 100 Pa of N2, and are forward ones alone, so less is lost where the products rejoin. Surfaces, chains and routes of several steps aren't counted, and can be far faster. Against 5 measured rates of silanes' and aluminium alkyls' eliminations at high pressure, the rates were off by a mean factor of 18.1 in ωB97M-V, 19.8 in PBE0-D3(BJ) and 86.0 in r²SCAN-D4. As free-energy barriers, in ωB97M-V, 8 differences between them of over 0.2 eV (0.68 on average) were 29% off, and 100% had the right sign. So ωB97M-V missed our pass mark (tenfold, with differences under 50% off and 85% right in sign). No transition metal's rate was checked, nor the slowing at low pressure. These rates aren't in the simulation.", "Co(acac)3": {"fastest_at_400_°C": "Co(acac)3 → Co(acac)2 + acac", "doubts": ["Some of these results are doubtful; see the notes after them."], "log10 of a ceiling on the calculated channels' forward rate per second at 200, 300 and 400 °C": {"ωB97M-V": [3.7, 6.5, 6.8], "PBE0-D3(BJ)": [6.1, 6.8, 6.8], "r²SCAN-D4": [-4.1, 0.7, 4.1], "ωB97M(2)": [-4.9, 0.1, 3.5]}, "notes_on_the_results": {"doubts": ["The fastest channel, Co(acac)3 → Co(acac)2 + acac, needs a change of spin, so its real rate may be lower by many powers of ten."]}}, "Al(CH3)2Cl": {"fastest_at_400_°C": "Al(CH3)2Cl → Al(CH3)Cl + CH3", "doubts": ["Some of these results are doubtful; see the notes after them."], "log10 of a ceiling on the calculated channels' forward rate per second at 200, 300 and 400 °C": {"ωB97M-V": [-21.8, -14.8, -9.9], "PBE0-D3(BJ)": [-19.4, -12.7, -8.2], "r²SCAN-D4": [-18.0, -11.5, -7.2], "ωB97M(2)": [-21.3, -14.4, -9.6], "CCSD(T)": [-20.6, -13.8, -9.1]}, "notes_on_the_results": {"doubts": ["The splitting of Al2(CH3)4Cl2 isn't counted as decomposition. In ωB97M-V, 0.942% of the formula units in 10 Pa are single Al(CH3)2Cl at 100 °C, and 100% at 400 °C. The total lacks their reactions with each other, and the oligomers' own channels."]}}, "H2": {"fastest_at_400_°C": "H2 → 2 H", "log10 of a ceiling on the calculated channels' forward rate per second at 200, 300 and 400 °C": {"ωB97M-V": [-39.8, -31.6, -25.8], "PBE0-D3(BJ)": [-38.0, -30.1, -24.5], "r²SCAN-D4": [-39.4, -31.3, -25.6], "ωB97M(2)": [-39.8, -31.6, -25.8], "CCSD(T)": [-40.2, -31.9, -26.1]}}}}, "simulated_growth": {"about": "Simulated every 25 °C. Growth is the metal's atoms a nm² in the last cycle, and counts from 0.15. It's unlimited, as in chemical vapour deposition, if it's over 30 or if a dose of the precursor by itself still deposits over a quarter as much after 200 to 1,900 s of it, on the shared steps, which lack any traps or routes that this cycle's add. That deposit may then still be changing, by tenfold or more. What one reactant deposits otherwise is named at about that share, and etching is a net loss of the metal. Such rates assume an endless supply of gas. Self-limited growth needn't be saturated, since the cycle may clear the residues that stop a reactant by itself. A window is where growth is self-limited, the metal's share of the deposit is within 9 at.% of the film's, the precursor doesn't go on depositing with its residues, and no foreign solid is named. One is named only if it's favoured at the end of every dose (in unlimited growth, of the precursor's), among the elements and the incomplete set of compounds, nearly all binary, that were calculated. The face also has to hold over one atom a nm² of each of its foreign elements, even if only in whole ligands, so a solid may be favoured within a window too. Of several, the one that gains most for each of its atoms is named, though another may be more stable. Where the cycles swing, and no solid passes that test in all of them, one that passes it in over half of them is named. All four functionals put every checked deposition from a halide, a carbonyl or RuO4 too far uphill, by about half of its enthalpy's mean size, so a lack of growth, or etching, may be false even where they agree.", "doubt": "The precursor's carbon has no sink in the model's main runs, so any that stays shuts the face, and limits the growth by assumption. A lack of deposition by the precursor alone, or a window's upper end, is therefore no sign that it's stable. In the other limit, if its carbon can also become graphite with no barrier, which may be too easy, the precursor alone first goes on depositing at 550 °C in rev-vdW-DF2. Only bare C atoms and chains become graphite, so any other fragments can jam the face, and delay that by over 100 K.", "rev-vdW-DF2": {"outcomes": {"50 to 125 °C": "no growth of CoAl, with solid Al2O3 favoured", "150 to 200 °C": "no growth of CoAl", "225 to 250 °C": "no growth of CoAl, with solid C favoured", "325 to 375 °C": "self-limited growth, with solid Al2O3 favoured", "400 to 425 °C": "self-limited growth", "450 to 475 °C": "self-limited growth, off the film's composition", "500 to 650 °C": "self-limited growth"}, "°C": [100, 150, 200, 250, 300, 350, 400], "Co in a cycle": [0, 0, 0, 0, 0.099, 0.42], "Al in a cycle": [0, 0, 0, 0, 0.1, 0.43, 0.69], "Co from the precursor alone, with no sink for its carbon": [0, 0, 0, 0, 0, 0, 0.017], "Co from the precursor alone, if its residues can form solids, and its carbon graphite, with no barrier": [0, 0, 0, 0, 0, 0, 0], "still_changing_in_the_last_cycle": "75 °C", "C left in broken ligands by its first dose": [12, 11, 10, 10, 10, 10, 9.6], "at_300_°C_where_the_cycles_give_no_growth": {"left_on_each_nm2": {"Al*": 11, "AlCl*": 8.2, "O*": 4.8, "CCCHCC*": 0.86}}}, "r²SCAN+rVV10": {"°C": [100, 150, 200, 250, 300, 350, 400], "Co in a cycle": [0, 0, 0, 0, 0, 0.008, 0.062], "Al in a cycle": [0.017, 0, 0, 0, 0.01, 0.041, 0.12], "Co from the precursor alone, with no sink for its carbon": [0, 0, 0, 0, 0, 0, 0], "Co from the precursor alone, if its residues can form solids, and its carbon graphite, with no barrier": [0, 0, 0, 0.011, 0, 0, 0], "C left in broken ligands by its first dose": [11, 11, 11, 11, 11, 10], "at_400_°C_where_the_cycles_give_no_growth": {"left_on_each_nm2": {"Al*": 13, "AlCl*": 8.6, "O*": 8.5}, "most_limiting_step": "C* + O* → CO*, in the dose and purge of Al(CH3)2Cl. Its barrier on the bare face is 1.91 eV. Made ten times faster both ways, it raises the growth a few cycles later from 0.062 to 0.24, the most of 40 tried that pile up no residue. Over the last 20 of 200 more cycles the mean growth is 0.24 with that haste, and 0.061 without."}}, "optB88-vdW": {"outcomes": {"50 to 225 °C": "no growth of CoAl, with solid Al2O3 favoured", "250 °C": "no growth of CoAl, with solid C favoured", "275 to 350 °C": "no growth of CoAl, with solid Al2O3 favoured", "375 °C": "self-limited growth, with solid Al2O3 favoured", "400 to 650 °C": "self-limited growth"}, "°C": [100, 150, 200, 250, 300, 350, 400], "Co in a cycle": [0, 0, 0, 0, 0.015, 0.08, 0.71], "Al in a cycle": [0, 0, 0, 0, 0.015, 0.081, 0.76], "Co from the precursor alone, with no sink for its carbon": [0, 0, 0, 0, 0, 0, 0.013], "Co from the precursor alone, if its residues can form solids, and its carbon graphite, with no barrier": [0, 0, 0, 0.0071, 0, 0, 0], "still_changing_in_the_last_cycle": "275 °C", "where_the_layer_swings_from_cycle_to_cycle_so_that_the_last_ones'_mean_is_given": "350 and 525 °C", "C left in broken ligands by its first dose": [11, 11, 9.9, 9.9, 10, 9.9, 9.7], "at_350_°C_where_the_cycles_give_no_growth": {"left_on_each_nm2": {"Al*": 11, "AlCl*": 7.8, "O*": 7.6}}}, "RPBE": {"outcomes": {"50 to 225 °C": "no growth of CoAl, with solid C favoured", "250 to 650 °C": "no growth of CoAl"}, "°C": [100, 150, 200, 250, 300, 350, 400], "Co in a cycle": [0, 0, 0, 0, 0, 0, 0], "Al in a cycle": [0, 0, 0, 0, 0.0063, 0.0068, 0], "Co from the precursor alone, with no sink for its carbon": [0, 0, 0, 0, 0, 0, 0], "Co from the precursor alone, if its residues can form solids, and its carbon graphite, with no barrier": [0, 0, 0, 0, 0, 0, 0], "C left in broken ligands by its first dose": [0, 0, 0, 0, 0, 0, 0], "at_400_°C_where_the_cycles_give_no_growth": {"left_on_each_nm2": {"Al*": 13, "AlCl*": 2.3, "C*": 0.84, "Al(CH3)*": 0.1}}}, "rev-vdW-DF2, if every adsorbate crowds every other": {"50 to 175 °C": "no growth of CoAl, with solid Al2O3 favoured", "200 to 300 °C": "no growth of CoAl, with solid C favoured", "325 to 350 °C": "no growth of CoAl", "375 to 475 °C": "self-limited growth", "500 to 650 °C": "self-limited growth, off the film's composition"}, "rev-vdW-DF2, if a metal atom can join or leave the film with one halogen, as at a kink": {"50 to 125 °C": "no growth of CoAl, with solid Al2O3 favoured", "150 to 200 °C": "no growth of CoAl", "225 to 250 °C": "no growth of CoAl, with solid C favoured", "275 to 300 °C": "no growth of CoAl, with solid Al2O3 favoured", "325 to 375 °C": "self-limited growth, with solid Al2O3 favoured", "400 to 425 °C": "self-limited growth", "450 to 475 °C": "self-limited growth, off the film's composition", "500 to 650 °C": "self-limited growth"}}, "one_simulated_cycle": {"about": "Cycle 18 of rev-vdW-DF2's simulation at 400 °C, on each nm². Only the largest amounts are given.", "doses": [{"dose": "Co(acac)3", "gases_given_off_less_taken_up": {"H2(g)": 6.4, "CO(g)": 0.36}, "left_after_its_purge": {"Al*": 12, "AlCl*": 7.3, "O*": 3.6, "CCC*": 0.96, "CCCCC*": 0.21}, "change_in_solids": {"CoAl(s)": 0.71}}, {"dose": "Al(CH3)2Cl", "gases_given_off_less_taken_up": {"H2(g)": 17, "Al(CH3)2Cl(g)": -6.2, "AlCl(g)": 5.1, "CO(g)": 3.6, "CH3(g)": 0.07, "Al(CH3)Cl2(g)": 0.019}, "left_after_its_purge": {"Al*": 12, "AlCl*": 7.3, "CCCHCC*": 2.3, "CCC*": 1.3, "CCCCC*": 0.46, "Al(CH3)*": 0.41}, "change_in_solids": {}}, {"dose": "H2", "gases_given_off_less_taken_up": {"H2(g)": -24, "CH4(g)": 8.1, "C2H4(g)": 4.1, "CH3CHCH2(g)": 0.6, "CH3CCH(g)": 0.038, "CH2CCHCCH(g)": 0.018}, "left_after_its_purge": {"Al*": 12, "AlCl*": 7.3}, "change_in_solids": {"CoAl(s)": -0.033}}]}, "simulated_window_up_to_400_°C": {"rev-vdW-DF2": "400 °C", "r²SCAN+rVV10": "none", "optB88-vdW": "400 °C", "RPBE": "none", "agreement": "The functionals disagree on whether there is one.", "rev-vdW-DF2, if every adsorbate crowds every other": "375 to 400 °C", "rev-vdW-DF2, if a metal atom can join or leave the film with one halogen, as at a kink": "400 °C", "what the precursor's own deposition leaves of each window if its carbon can also become graphite with no barrier": {"rev-vdW-DF2": "400 °C", "optB88-vdW": "400 °C"}, "caveat": "Within rev-vdW-DF2's window, a long dose of the precursor by itself favours solid C. It might go on decomposing on that solid, which the model can't show, so a real window may end far lower.", "solids_within_a_cycle": "At 400 °C rev-vdW-DF2 favours solid Al2O3 after Co(acac)3, by 1.10 eV an atom; and C after Al(CH3)2Cl, by 1.82 eV an atom. The model keeps such atoms on top, for another dose to remove, so a real film may be less pure, or that solid.", "self-limited growth, without the window's other conditions": {"rev-vdW-DF2": "325 to 400 °C", "r²SCAN+rVV10": "none", "optB88-vdW": "375 to 400 °C", "RPBE": "none"}}}